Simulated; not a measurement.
{"formula": "NbRuRhZn", "space_group": "F-43m", "property": "plasma frequency and Fermi velocity", "method": {"name": "r²SCAN", "program": "The DFT code and BoltzTraP2 26.3.1", "known_error": "In our tests on 28 metals, its plasma frequencies missed the measured ones by 13% in the median and were mostly too high, most of all in the magnets Fe and FeSn, at 1.7 and 2.6 times the measured."}, "notes": ["BoltzTraP2 interpolated the bands from 286 irreducible k-points. The sums over the Fermi surface are at 300 K, without spin–orbit coupling. The plasma frequency is Drude's, unscreened. All electrons are taken to have one mean free path λ, which isn't calculated. Correlations that make electrons heavier are left out."], "values": {"plasma_frequency_eV": 1.8, "rms_fermi_velocity_1e5_m_per_s": 4.2, "resistivity_times_mean_free_path_1e-16_ohm_m2": 69.1}, "structure": {"cell": {"a": 6.147}, "sites": [["Nb", "4a", 0, 0, 0], ["Ru", "4c", 0.25, 0.25, 0.25], ["Rh", "4d", 0.75, 0.75, 0.75], ["Zn", "4b", 0.5, 0.5, 0.5]], "relaxed_in": "r²SCAN", "starting_structure": "a calculated one from the Alexandria database"}, "ground_state": {"method": "r²SCAN", "program": "dft", "energy_above_hull_meV_per_atom": 0, "magnetic_order": "none"}, "notes_on_the_results": {"notes": ["On their own k-mesh, these sums have 0.10 states per eV and atom at the Fermi level."]}, "run_times": {"this_property": ["r²SCAN single point with band energies, 5 runs (4 atoms, 9×9×9 k-mesh): from 12 s (bands at 56 k-points) to 23 s (bands at 320 k-points) on 4 vCPUs (AMD EPYC), summing to 86 s.", "BoltzTraP2, band interpolation and Boltzmann transport, 3 runs (4 atoms, 6 bands): from 8 s (120 irreducible k-points) to 10 s (286 irreducible k-points) on 4 vCPUs (AMD EPYC), summing to 27 s.", "Together these used 7.5 vCPU-minutes."]}}